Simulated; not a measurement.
{"formula": "NdMoO4Cl", "space_group": "Pbam", "property": "Bader charges", "method": {"name": "r²SCAN, with Bader's analysis of the density", "program": "our DFT code", "known_error": "In our tests on ten compounds of lanthanides with 4f in the core, our DFT code's charge on the lanthanide was 0.03 to 0.08 e higher than VASP's, and no other element's differed by more."}, "notes": ["Sites are numbered by element in the order of the structure's list, and are given only where an element's atoms differ by 0.05 e or more.", "A Bader charge is not an oxidation state: in a salt it's usually smaller, and in an alloy it also counts how the atoms share the space.", "Our own script averages the atoms' charges, and gives any maximum of the density on a bond between two like atoms of a non-metal or metalloid to those atoms.", "The remaining notes are on the crystal's structure and ground state.", "Nd is calculated as trivalent, with its 4f electrons held in the core, so their moment and levels are left out. Its PAW file is pslibrary's, regenerated with an added f projector that was set by agreement with VASP.", "The gap in r²SCAN is usually too narrow, but the 4f levels that are left out, above all Pr's and Tb's, can really lie inside a wide gap, and make the real one narrower still."], "structure": {"cell": {"a": 6.964, "b": 20.019, "c": 7.475}, "sites": [["Nd", "4g", 0.0257, 0.1116, 0], ["Nd", "4h", 0.2294, 0.8604, 0.5], ["Mo", "4g", 0.0821, 0.318, 0], ["Mo", "4h", 0.2114, 0.0681, 0.5], ["O", "4g", 0.0413, 0.2319, 0], ["O", "4g", 0.1394, 0.6418, 0], ["O", "4h", 0.0587, 0.6026, 0.5], ["O", "4h", 0.2261, 0.9809, 0.5], ["O", "8i", 0.0693, 0.0965, 0.316], ["O", "8i", 0.2292, 0.3436, 0.1838], ["Cl", "4g", 0.244, 0.9917, 0], ["Cl", "4h", 0.045, 0.2425, 0.5]], "relaxed_in": "r²SCAN", "starting_structure": "a calculated one from the Materials Project"}, "values": {"mean_charges_e": {"Nd": 2.31, "Mo": 2.76, "O": -1.08, "Cl": -0.75}, "charges_of_unlike_sites_e": {"O1": -1.04, "O2": -1.02, "O3": -1.03, "O4": -1.04, "O5": -1.12, "O6": -1.12}, "mean_basin_volumes_Å3": {"Nd": 16.6, "Mo": 11.2, "O": 17.0, "Cl": 32.3}}, "ground_state": {"method": "r²SCAN", "program": "our DFT code", "energy_above_hull_meV_per_atom": 0, "magnetic_order_without_4f_moments": "none"}, "run_times": {"this_property": ["Our DFT code, r²SCAN single point with Bader charges (56 atoms, 36 k-points): 56 s on 16 vCPUs (AMD EPYC)."]}}